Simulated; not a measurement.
{"material": "amorphous Y₅₁La₄₀Nb₉ oxide", "family": "amorphous high-κ oxides", "design": {"base": "Y", "second": "La", "second_percent": 40, "third": "Nb", "third_percent": 9, "fourth": null, "fourth_percent": 0, "nitrogen": 0}, "nominal_atomic_percent": {"La": 15.44, "Nb": 3.47, "O": 61.39, "Y": 19.69}, "method": "The learned potential PET-MAD-S 1.6 cooled 6 melts of about 98 atoms (starting temperature 3800 to 4300 K) at 84 to 95 K/ps, with its pressure corrected to DFT's, to 45% of their starting temperature, and then to 300 K in a few ps. r²SCAN+rVV10 then relaxed each glass's atoms and volume at 0 K. Springs kept the hot anions from pairing. So fast a quench leaves more disorder than a real glass has, and the composition may really crystallise or unmix. VASP then calculated the cells in r²SCAN+rVV10 at one k-point, without spin. A cell counts as relaxed if no force is over 0.15 eV/Å. A learned potential proposes how the ions follow a strain or a field, and directions in which it slides are pinned. That can leave one cell's modulus a fifth too high. The moduli are Voigt's averages, an upper bound. Neighbours are counted within 1.32 times the cation's usual distance to its three nearest anions, and their means are over the cations. The mean bond length averages each kind of bond's median. The formation energy is from the elements' crystals and molecules, whose runs had their own cutoff and k-meshes, with no correction. The electrons' responses are plain r²SCAN's. The spectrum is of independent electrons on a finer mesh, with the empty bands raised by HSE06's shift. Tauc's line is fitted where α is 30,000 to 200,000 per cm, and no gap is given where it ends well below the cells' lowest transitions. The index is at 633 nm, from ε∞ in a finite field, with that spectrum's dispersion.", "check_against_measurements": {"summary": "Against measurements on dense films and bulk glasses of oxides and oxynitrides, this method's mean error, and its root-mean-square error in a change, were: density 1% low and 5% (45 cases); Young's modulus 18% low and 21% (29 cases); index 1% high and 3% (34 cases); dielectric constant κ 3% low and 37% (76 cases); Tauc gap 13% low and 23% (31 cases, and 1 with no value). Over amorphous materials of all sorts, they were 1% high and 2% for 50 bond lengths, and 1% high and 13% for 53 coordination numbers. No formation energy or thermal conductivity was compared.", "properties": {"density": {"bar": "met", "least_change_taken_as_resolved": "12%"}, "Young's modulus": {"bar": "missed, with an error in a change of 21% (23% among films), against a bar of 11% and 64% for predicting no change", "least_change_taken_as_resolved": "26%"}, "refractive index": {"bar": "missed, with an error in a change of 4.1% among films, against a bar of 3.5% and 19% for predicting no change", "least_change_taken_as_resolved": "7%"}, "dielectric constant κ": {"bar": "missed, with an error in a change of 37% (45% among films), against a bar of 15% and 90% for predicting no change", "least_change_taken_as_resolved": "57%"}, "Tauc gap": {"bar": "missed, with an error in a change of 23%, against a bar of 9% and 39% for predicting no change", "least_change_taken_as_resolved": "26%"}, "mean bond length": {"bar": "missed, with an error in a change of 2.7% among films, against a bar of 2% and 22% for predicting no change", "least_change_taken_as_resolved": "4%"}, "mean coordination number": {"bar": "missed, with an error in a change of 13% (15% among films), against a bar of 10% and 69% for predicting no change", "least_change_taken_as_resolved": "17%"}}}, "known_limit": "In the comparison with measurements, five of nine films with much La or Zr had a calculated κ of 1.6 to 1.8 times the measured one, though two of LaLuO₃ had a third too little. So a rise in κ that comes from adding either may not be real.", "density_g_per_cm3": {"mean": 5.632, "standard_error": 0.045, "cells": 6}, "youngs_modulus_gpa": {"mean": 89.276, "standard_error": 2.744, "cells": 6}, "refractive_index": {"mean": 2.055, "standard_error": 0.01, "cells": 4}, "static_dielectric_constant": {"mean": 23.878, "standard_error": 1.329, "cells": 4}, "tauc_gap_ev": {"mean": 4.717, "standard_error": 0.041, "cells": 4}, "mean_coordination": {"mean": 6.333, "standard_error": 0.051, "cells": 6}, "mean_bond_length_angstrom": {"mean": 2.336, "standard_error": 0.004, "cells": 6}, "formation_energy_ev_per_atom": {"mean": -3.67, "standard_error": 0.006, "cells": 6}, "reuss_lower_bound_on_youngs_modulus_gpa": 69.067, "neighbours": {"La": {"O": {"number": 6.769, "median_distance_angstrom": 2.476}}, "Nb": {"O": {"number": 5.667, "median_distance_angstrom": 1.956}}, "O": {"La": {"number": 1.697, "median_distance_angstrom": 2.476}, "Nb": {"number": 0.328, "median_distance_angstrom": 1.956}, "Y": {"number": 1.953, "median_distance_angstrom": 2.279}}, "Y": {"O": {"number": 6.112, "median_distance_angstrom": 2.279}}}, "spectrum": {"note": "Near and below the gap it includes the defect states that so fast a quench leaves.", "photon_energy_ev": [3.7, 4.2, 4.7, 5.2, 5.7, 6.2, 6.7, 7.2, 7.7], "epsilon_2": [0.0, 0.0, 0.022, 0.277, 1.059, 1.952, 3.124, 4.231, 4.584]}, "notes_on_the_results": {"remarks": ["HSE06's highest filled and lowest empty levels at Γ, which may be a defect's, lie 4.37, 4.85, 4.88, 4.56 eV apart in the cells. It puts the six levels on each side of the gap 1.09 eV further apart, on average, than r²SCAN does.", "Tauc's line is fitted to the cells' mean r²SCAN spectrum of independent electrons, raised by that much, where α is 30,000 to 200,000 cm⁻¹. α first reaches 10,000 cm⁻¹ at 5.00 eV and 100,000 cm⁻¹ at 5.60 eV.", "The cells' own indices are 2.028, 2.056, 2.058, 2.077, and those cells' mean density is 5.632 g/cm³."]}, "run_times": ["melt and quench on the learned potential PET-MAD-S 1.6 (with VASP's single points, to correct its pressure), 6 runs (98 to 99 atoms): 4,342 to 7,647 s each on 4 vCPUs (AMD EPYC, Intel Xeon).", "r²SCAN+rVV10 relaxation in VASP, 6 runs (98 to 99 atoms): 472 to 1,072 s each on 16 vCPUs (AMD EPYC).", "r²SCAN response to a field in VASP, 4 runs (98 to 99 atoms): 4,405 to 5,550 s each on 16 vCPUs (AMD EPYC).", "r²SCAN response to a field in VASP (again, by damped steps, as the Born charges had missed their sum rule) (99 atoms): 5,029 s on 16 vCPUs (AMD EPYC).", "r²SCAN+rVV10 force constants in VASP, 4 runs (98 to 99 atoms): 792 to 1,850 s each on 16 vCPUs (AMD EPYC).", "r²SCAN+rVV10 elastic constants in VASP, 6 runs (98 to 99 atoms): 1,359 to 2,633 s each on 16 vCPUs (AMD EPYC, Intel Xeon).", "HSE06 levels in VASP, 4 runs (98 to 99 atoms): 451 to 754 s each on 16 vCPUs (AMD EPYC, Intel Xeon).", "r²SCAN optical spectrum in VASP, 4 runs (98 to 99 atoms): 1,222 to 1,973 s each on 16 vCPUs (AMD EPYC, Intel Xeon)."]}